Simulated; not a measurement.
{"material": "amorphous Si₅₁N₃₆H₁₃ at 2.370 g/cm³", "family": "covalent amorphous films", "design": {"base": "Si", "second": "N", "second_percent": 36, "third": "H", "third_percent": 13, "fourth": null, "fourth_percent": 0, "packing": 89}, "nominal_atomic_percent": {"H": 13.0, "N": 36.0, "Si": 51.0}, "method": "Learned potentials (NEPs) cooled 6 melts of about 110 atoms (starting temperature 3500 to 3800 K) at 7.6 to 33 K/ps, at the design's density. Of several coolings of each, the amorphous one of lowest energy was annealed by the learned potential PET-MAD. The amorphous ones were 6 from NEP89. r²SCAN+rVV10 then relaxed each glass's atoms at 0 K. Springs hindered gas molecules from forming while it was hot, and where there is Si they also hinder any O from bonding to C or H. The density is an input. So fast a quench leaves far more dangling bonds than a real film has, and the composition may really crystallise or unmix. VASP then calculated the cells in r²SCAN+rVV10 at one k-point, without spin. A cell counts as relaxed if no force is over 0.15 eV/Å. A learned potential proposes how the ions follow a strain or a field, and directions in which it slides are pinned. That can leave one cell's modulus a fifth too high. The moduli are Voigt's averages, an upper bound. Neighbours are counted within 0.4 Å of the sum of their covalent radii but not across four-membered rings, and their means are over the atoms other than hydrogen. The mean bond length averages each kind of bond's median, and leaves out bonds to hydrogen. The formation energy is from the elements' crystals and molecules, whose runs had their own cutoff and k-meshes, with no correction. The electrons' responses are plain r²SCAN's. The spectrum is of independent electrons on a finer mesh, with the empty bands raised by HSE06's shift. The index is at 633 nm, from ε∞ in a finite field, with that spectrum's dispersion. A defect's absorption can pull a cell's index below √ε∞.", "check_against_measurements": {"summary": "Against measurements on deposited films, at their measured densities, this method's mean error, and its root-mean-square error in a change, were: Young's modulus 15% high and 31% (9 cases, and 4 with no value); index 31% high and 76% (10 cases, and 7 with no value); dielectric constant κ 4% low and 23% (13 cases, and 1 with no value). Over amorphous materials of all sorts, they were 1% high and 2% for 50 bond lengths, and 1% high and 13% for 53 coordination numbers. The index did no better than predicting no change. No formation energy or thermal conductivity was compared.", "properties": {"Young's modulus": {"bar": "missed, with an error in a change of 31%, against a bar of 22% and 143% for predicting no change", "least_change_taken_as_resolved": "37%"}, "dielectric constant κ": {"bar": "missed, with an error in a change of 23%, against a bar of 15% and 40% for predicting no change", "least_change_taken_as_resolved": "27%"}, "mean bond length": {"bar": "missed, with an error in a change of 2.7% among films, against a bar of 2% and 22% for predicting no change", "least_change_taken_as_resolved": "4%"}, "mean coordination number": {"bar": "missed, with an error in a change of 13% (15% among films), against a bar of 10% and 69% for predicting no change", "least_change_taken_as_resolved": "17%"}}, "failed": {"refractive index": "an error in a change of 76%, against a bar of 3.5% and 18% for predicting no change"}}, "density_g_per_cm3": {"mean": 2.37, "standard_error": 0.0, "cells": 6}, "youngs_modulus_gpa": {"mean": 135.159, "standard_error": 3.112, "cells": 6}, "mean_coordination": {"mean": 3.56, "standard_error": 0.006, "cells": 6}, "mean_bond_length_angstrom": {"mean": 1.927, "standard_error": 0.004, "cells": 6}, "formation_energy_ev_per_atom": {"mean": -0.574, "standard_error": 0.008, "cells": 6}, "pressure_gpa": {"mean": -1.972, "standard_error": 0.712, "cells": 6}, "reuss_lower_bound_on_youngs_modulus_gpa": 125.958, "neighbours": {"H": {"N": {"number": 0.163, "median_distance_angstrom": 1.019}, "Si": {"number": 0.872, "median_distance_angstrom": 1.487}}, "N": {"H": {"number": 0.059, "median_distance_angstrom": 1.019}, "Si": {"number": 2.945, "median_distance_angstrom": 1.752}}, "Si": {"H": {"number": 0.223, "median_distance_angstrom": 1.487}, "N": {"number": 2.08, "median_distance_angstrom": 1.752}, "Si": {"number": 1.65, "median_distance_angstrom": 2.37}}}, "notes_on_the_results": {"remarks": ["Cell 1 gave no response to a field. Its ε∞ was very uneven or far too large, as a level in the gap can make it, and is left out.", "Cell 2 gave no response to a field. Its ε∞ was very uneven or far too large, as a level in the gap can make it, and is left out.", "Cell 3 gave no response to a field. Its ε∞ was very uneven or far too large, as a level in the gap can make it, and is left out.", "HSE06's highest filled and lowest empty levels at Γ, which may be a defect's, lie 0.90, 1.01, 1.42, 1.13 eV apart in the cells. It puts the six levels on each side of the gap 0.49 eV further apart, on average, than r²SCAN does."]}, "run_times": ["melt and quenches on learned NEPs in LAMMPS, and an anneal on PET-MAD-S 1.6, 6 runs (110 to 111 atoms): 6,051 to 6,250 s each on 4 vCPUs (AMD EPYC).", "r²SCAN+rVV10 relaxation in VASP, 6 runs (110 to 111 atoms): 471 to 884 s each on 16 vCPUs (AMD EPYC).", "r²SCAN response to a field in VASP, 4 runs (110 to 111 atoms): 1,207 to 2,341 s each on 16 vCPUs (AMD EPYC).", "r²SCAN response to a field in VASP (again, by damped steps, as the Born charges had missed their sum rule), 2 runs (110 to 111 atoms): 1,785 to 3,647 s each on 16 vCPUs (AMD EPYC, Intel Xeon).", "r²SCAN+rVV10 force constants in VASP, 4 runs (110 to 111 atoms): 450 to 1,320 s each on 16 vCPUs (AMD EPYC, Intel Xeon).", "r²SCAN+rVV10 elastic constants in VASP, 6 runs (110 to 111 atoms): 716 to 1,687 s each on 16 vCPUs (AMD EPYC, Intel Xeon).", "HSE06 levels in VASP, 4 runs (110 to 111 atoms): 104 to 165 s each on 16 vCPUs (AMD EPYC).", "r²SCAN optical spectrum in VASP, 4 runs (110 to 111 atoms): 524 to 802 s each on 16 vCPUs (AMD EPYC)."]}